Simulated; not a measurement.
{"formula": "Zr10Bi7", "space_group": "P-31m", "property": "relaxed structure and formation energy", "method": {"name": "r²SCAN", "program": "dft", "known_error": "On compounds other than oxides and halides in our tests, it missed measured formation enthalpies by 0.06 eV per atom and volumes by 1.6% on average. Its competing phases and elements may have used any of our builds. Put on one zero, their energies agreed within 0.13 meV per atom in nine of ten, but about one magnetic run in fifty ended in another state."}, "notes": ["A learned potential took the relaxation's first steps, and DFT finished it. No distortion of lower symmetry was looked for, except any that an order of spins or orbitals brings, so the crystal may be unstable against one.", "The values with spin–orbit coupling rest on a further run, with no atom moved. All the others leave it out. In our tests on four compounds of Pb, formation energies lay 0.12 eV per atom below measured enthalpies on average without the coupling, and 0.03 below with it.", "The hull is built from a list of measured and predicted phases of these elements, in the same method. Most of those were relaxed by a learned potential and then loosely by DFT, which in a few left the potential's cell as it was.", "In our tests the cohesive energies of 22 transition metals missed by 0.4 eV per atom on average, and a compound carries its elements' errors in proportion.", "Without spin–orbit coupling, which lowers free atoms of Tl, Pb, Bi and Po, the cohesive energy is too high.", "The states at the Fermi level are averaged over about 0.1 eV.", "A label such as Zr1 counts that element's sites, in the structure's order.", "The formation energy is relative to ω-Zr (lower in r²SCAN than its usual form) and rhombohedral Bi.", "Our list of phases has no other structure of this formula, so none was compared."], "structure": {"cell": {"a": 8.816, "c": 6.011}, "sites": [["Zr", "2c", "1/3", "2/3", 0], ["Zr", "2d", "1/3", "2/3", 0.5], ["Zr", "6k", 0.2665, 0, 0.2836], ["Bi", "1a", 0, 0, 0], ["Bi", "6k", 0.3869, 0, 0.7585]], "relaxed_in": "r²SCAN", "before_relaxation": {"source": "a guess, made by putting other elements into another crystal's structure, and relaxing or resizing it with learned potentials", "space_group": "P-31m", "cell": {"a": 8.824, "c": 6.032}, "sites": [["Zr", "2c", "1/3", "2/3", 0], ["Zr", "2d", "1/3", "2/3", 0.5], ["Zr", "6k", 0.2682, 0, 0.2829], ["Bi", "1a", 0, 0, 0], ["Bi", "6k", 0.3863, 0, 0.7593]]}}, "values": {"formation_energy_eV_per_atom": -0.463, "energy_above_hull_meV_per_atom": 0, "cohesive_energy_eV_per_atom": 4.75, "band_gap_eV": 0.0, "states_at_fermi_level_per_eV_per_atom": 0.62, "unenhanced_sommerfeld_coefficient_mJ_per_K2_per_mol_of_atoms": 1.46, "density_g_per_cm3": 9.75, "volume_Å3_per_atom": 23.8, "magnetic_order": "none", "formation_energy_with_spin_orbit_eV_per_atom": -0.426, "band_gap_with_spin_orbit_eV": 0.0, "states_at_fermi_level_with_spin_orbit_per_eV_per_atom": 0.6, "dimensions_of_bonding": 3, "is_polar": false, "nearest_neighbours_Å": {"Zr–Bi": 2.9, "Zr–Zr": 3.01}, "neighbours": {"Zr1": "8 Zr (2 at 3.01 and 6 at 3.69 Å) and 6 Bi at 3.09 Å", "Zr2": "8 Zr (2 at 3.01 and 6 at 3.52 Å) and 6 Bi at 3.14 Å", "Zr3": "6 Bi at 2.90 to 3.33 Å and 6 Zr (2 at 3.51, 2 at 3.52 and 2 at 3.69 Å)", "Bi1": "6 Zr at 2.90 Å [octahedron]", "Bi2": "9 Zr at 3.03 to 3.33 Å and 1 Bi at 3.52 Å"}, "lowest_mixture_of_other_formulas": [{"formula": "Zr5Bi3", "space_group": "Pnma", "share_of_atoms": 0.706, "formation_energy_eV_per_atom": -0.436, "structure_is_by_analogy": true}, {"formula": "ZrBi", "space_group": "Cmcm", "share_of_atoms": 0.294, "formation_energy_eV_per_atom": -0.477, "structure_is_from": "the Materials Project"}], "energy_above_that_mixture_meV_per_atom": -15}, "notes_on_the_results": {"notes": ["The relaxed crystal is itself among the listed phases, one built by analogy with a form of Zr₁₀HgBi₆.", "No lower state came from starting with parallel or opposed spins."]}, "run_times": {"relaxation_and_ground_state": ["The learned potential PET-MAD, first guess at the structure, which DFT may not use (17 atoms): 14 s on 4 vCPUs (AMD EPYC).", "r²SCAN single point, 2 runs (17 atoms): 14 s (96 k-points, light settings) and 31 s (36 k-points, spin-polarised) on 4 vCPUs (AMD EPYC).", "r²SCAN single point, 9 runs: from 9 s (17 atoms, 96 k-points, spin-polarised, light settings) to 37 s (34 atoms, 48 k-points, spin-polarised, light settings) on 16 vCPUs (AMD EPYC), summing to 2.6 min.", "r²SCAN relaxation (17 atoms, 96 k-points, 5 steps): 14 s on 16 vCPUs (AMD EPYC).", "r²SCAN single point with band energies (17 atoms, 175 k-points, bands at 90 k-points): 21 s on 16 vCPUs (AMD EPYC).", "r²SCAN single point with density of states (17 atoms, 80 k-points, 640-point k-mesh for the density of states): 13 s on 16 vCPUs (AMD EPYC).", "r²SCAN+SOC single point with density of states (17 atoms, 80 k-points, 640-point k-mesh for the density of states): 53 s on 16 vCPUs (AMD EPYC).", "Together these used 72 vCPU-minutes."]}}